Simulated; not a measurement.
{"formula": "Ba2Ca2BiSbO", "space_group": "I4mm", "property": "Mössbauer parameters", "of": {"nucleus": "121Sb"}, "method": {"name": "r²SCAN+rVV10", "program": "dft", "known_error": "In our tests its isomer shifts missed 16 measured ones by 0.5 mm/s on average, and its quadrupole couplings missed 83 measured ones of various elements, three of them Sb's, by 10% in the median."}, "notes": ["The parameters are for atoms at rest. Velocities are for the γ ray of 37.13 keV. The coupling is eQVzz, for the ground level's tabulated quadrupole moment Q of −543 mb (Stone, IAEA, INDC(NDS)-0833, 2021).", "The isomer shift is against InSb, from the density at the nucleus by a straight line that is fitted to the measured shifts of 16 sites. In our tests that line put InSb itself at +0.47 mm/s, and not at zero. How well it ranks similar crystals hasn't been tested.", "Spin–orbit coupling is left out, which can move the gradients at and beside Bi and Sb. In our tests it moved some heavy elements' by next to nothing, and Bi's in Bi₂Se₃ by over half.", "The remaining notes are on the crystal's structure and ground state.", "The ground state's two gaps alone don't show whether spin–orbit coupling has inverted the bands.", "Without spin–orbit coupling, the gap in r²SCAN+rVV10 of a compound of Pb, Bi or Po can be far wider than the real one, as it is in PbTe and Bi₂Te₃.", "With spin–orbit coupling a gap in r²SCAN+rVV10 is usually too narrow, unless the bands are inverted, so it needn't be nearer the real one than the gap without."], "structure": {"cell": {"a": 4.908, "c": 17.73}, "sites": [["Ba", "2a", 0, 0, 0], ["Ba", "2a", 0, 0, 0.3293], ["Ca", "4b", 0, 0.5, 0.1623], ["Bi", "2a", 0, 0, 0.7914], ["Sb", "2a", 0, 0, 0.5368], ["O", "2a", 0, 0, 0.1616]], "relaxed_in": "r²SCAN+rVV10", "starting_structure": "a calculated one from the Open Quantum Materials Database"}, "values": {"sites": {"Sb": {"isomer_shift_mm_per_s": 1.55, "quadrupole_coupling_mm_per_s": -1.15, "Vzz_1e21_V_per_m2": 2.62, "asymmetry": 0, "Vzz_axis": "along c (towards a neighbouring Ba)"}}}, "ground_state": {"method": "r²SCAN+rVV10", "program": "dft", "energy_above_hull_meV_per_atom": 1, "magnetic_order": "none"}, "notes_on_the_results": {"notes": ["By Löwdin's projections, Sb's valence shell holds 1.52 s and 4.12 p electrons, of which the p orbital along the axis of Vzz holds 1.39 electrons, and the two across it 1.36 each on average. These counts move charge from anions to cations, so they compare only between sites with like neighbours, and to about 0.03 electron. In our tests an imbalance of under 0.2 electron followed the gradient poorly. In a few test crystals an s electron was worth about −19 mm/s of shift, and a p electron +1."]}, "run_times": {"this_property": ["r²SCAN+rVV10 single point with electric field gradients (7 atoms, 243 k-points): 21 s on 4 vCPUs (AMD EPYC).", "r²SCAN+rVV10 single point (7 atoms, 243 k-points): 28 s on 4 vCPUs (AMD EPYC).", "Together these used 3.3 vCPU-minutes."]}}